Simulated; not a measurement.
{"formula": "Cs3PaPu2S6", "space_group": "C2/m", "property": "magnetic ground state among collinear orders", "method": {"name": "r²SCAN+rVV10", "program": "dft", "known_error": "On compounds of Ce, Yb and the actinides in our tests, it told rightly whether a magnet has a net moment or is an antiferromagnet in 29 of 41, and gave moments to 30 of 43 that have no magnetic order."}, "notes": ["The moments are spins alone, and a site's is that within a sphere whose radius is about 0.4 of its atom's shortest bond.", "A label such as S1 counts that element's sites, in the structure's order.", "The values with spin–orbit coupling rest on a further run, with no atom moved and the spins started along c. All the others leave it out. A small change in an actinide's spin doesn't show that the coupling matters little.", "The polarisation is averaged over about 0.1 eV.", "Few compounds of Pa have been made, so a missing competing phase is likelier than usual.", "A partly filled 5f shell has several states in r²SCAN, and a calculation can end in one that is up to 0.1 eV per atom above the lowest, with another gap and another ranking of the magnetic orders.", "The moments on protactinium and plutonium are the spins alone, without the orbital moment, which opposes the spin and is usually as large or larger. The real moments on protactinium and plutonium, and their order, may be quite different, or they may vanish. With five 5f electrons plutonium's real moment is about 1 μB at most, and with six it is zero, so a larger spin here doesn't mean a larger real moment.", "r²SCAN+rVV10 can give a metal moments that are too large, or that the real one lacks, and can choose the wrong order."], "caution": "Some of these results are doubtful; see the notes after them.", "structure": {"cell": {"a": 7.196, "b": 12.533, "c": 8.368, "beta": 106.79}, "sites": [["Cs", "2a", 0, 0, 0], ["Cs", "4g", 0, 0.3306, 0], ["Pa", "2d", 0, 0.5, 0.5], ["Pu", "4h", 0, 0.1665, 0.5], ["S", "4i", 0.2367, 0, 0.6854], ["S", "8j", 0.2229, 0.3382, 0.6849]], "relaxed_in": "r²SCAN+rVV10", "starting_structure": "a calculated one from the Alexandria database"}, "values": {"magnetic_order": "ferromagnetic", "kind_of_order_is_decided_in_this_method": false, "net_moment_μB_per_formula_unit": 12.0, "magnetisation_T": 0.39, "site_moments_μB": {"Pa": 1.0, "Pu": 4.98, "S1": -0.05, "S2": -0.05}, "spin_polarisation_at_fermi_level_percent": 100, "whole_band_gap_of_the_insulating_spin_eV": 3.1, "with_spin_orbit": {"sizes_of_spin_moments_μB": {"Pa": 0.91, "Pu": 4.77}, "net_spin_moment_μB_per_formula_unit": 11.61}, "without_it_on_the_same_k_points": {"sizes_of_spin_moments_μB": {"Pa": 1.0, "Pu": 4.98}, "net_spin_moment_μB_per_formula_unit": 12.0}, "list_of_orders": [{"order": "parallel spins", "energy_meV_per_magnetic_atom": 0}, {"order": "spins opposed in none of the Pu–Pu pairs at 4.16 Å and all of the Pa–Pa pairs at 8.37 Å", "energy_meV_per_magnetic_atom": 1.7}, {"order": "spins opposed in 1/3 of the Pu–Pu pairs at 4.16 Å and all of the Pa–Pa pairs at 8.37 Å", "energy_meV_per_magnetic_atom": 13.7}, {"order": "spins opposed in all of the Pu–Pu pairs at 4.16 Å and none of the Pa–Pa pairs at 8.37 Å", "energy_meV_per_magnetic_atom": 27}]}, "ground_state": {"method": "r²SCAN+rVV10", "program": "dft", "energy_above_hull_meV_per_atom": 0}, "notes_on_the_results": {"notes": ["By their coarse meshes of k-points, the list's energies can be several meV off.", "The magnetic order is undecided, since the lowest states are too close to rank with confidence. One of them has opposed spins and no net moment, and the values are for another.", "This is the lowest state found from 18 collinear starts. The list's distances and energies, per Pa or Pu atom, are from rougher runs with fewer k-points, on the structure relaxed from parallel spins. With the two compared states relaxed and with the full k-points, the best other state lies 2.3 meV per Pa or Pu atom higher. The list leaves out further states, from +13.8 up.", "It is a half-metal, with its gap in the minority spin. r²SCAN puts the filled 5f levels of protactinium and plutonium too high and the empty ones too low, which can close a gap, and then makes its magnetic order and spin polarisation unreliable."]}}